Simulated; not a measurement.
{"property": "hyperfine couplings of a paramagnetic defect, as ESR and ENDOR would see them", "host": "monoclinic HfO₂", "formula": "HfO2", "defect": "Sc on a site of Hf next to Sc on a site of Hf", "symbol": "Sc_Hf–Sc_Hf", "charge": -1, "spin_S": "1/2", "method": "Every coupling is calculated by DFT, and not measured, in the plane-wave PAW program VASP 6.6.1 (a patched build), with the tensors as in Szász, Hornos, Marsman and Gali (Phys. Rev. B 88, 075202). Each is under its method's name: the screened hybrid HSE06; DD-PBE0, an unscreened hybrid with a share of 1/ε∞ = 0.22 of exact exchange (with ε∞ from r²SCAN in our DFT code); the meta-GGA r²SCAN; or the GGA PBEsol. With less exact exchange a trapped carrier tends to spread further. The cell has 144 sites, on r²SCAN's lattice from our DFT code, with the Γ point alone, a cutoff of 400 eV and the PAW files Hf_sv, O and Sc_sv. The starting structure and the spin came from an earlier search over sites, shapes and spins, in r²SCAN and HSE06 in our DFT code. HSE06 relaxed it at that spin, aiming at forces under 0.05 eV/Å. Each method was then made self-consistent at that one structure and spin, from HSE06's orbitals. The contact term includes VASP's perturbative term for the core's polarisation at O and Sc, which VASP finds with a GGA's potential in every method. It leaves out the frozen core's polarisation at Hf. No quadrupole coupling is given for Hf, as the field gradient there depends too much on the PAW file or on spin–orbit coupling. The calculation is scalar-relativistic, with no spin–orbit coupling, and so has no g shift and no orbital term. It has no vibrations either. Nuclear spins, moments and abundances are from EasySpin's table, after Stone (IAEA INDC(NDS)-0658 and 0650).", "lab_check": "For nuclei other than transition-metal guests' own, the method passed its check against 73 measured couplings of 45 centres: HSE06's median error in a coupling's size was 7%, with 65 within 30%. DD-PBE0's was 7%, r²SCAN's 10% and PBEsol's 19%. HSE06's median error in 16 measured quadrupole couplings' sizes was 8%, and 58 of 71 centres had the point group of their source's model. Signs weren't checked, and many of the measured values were read from abstracts or from others' tables. Another 8 measured centres have no finished calculation.", "known_error": "In tests in HSE06 on a few centres, the largest coupling of the atom with the most spin changed by up to 7% in a cell twice as large (5 centres, in SiC, AlN, Si₃N₄ and HfO₂), by up to 3% with a higher cutoff and finer grids (9 centres), and by under 1% when relaxed further (10). In the first two of those tests, weaker couplings changed by up to 11% and 6%. All of those were at the Γ point. For five more centres in smaller cells of InGaZnO₄, In₂O₃ and ZnO, three of them at a mean-value point, the higher cutoff and finer grids changed none by over 4%. In narrower gaps the spin reaches further, and the errors are larger: for Se⁺ in Si, in PBEsol, 512 sites on a mesh changed the nearest Si's coupling by about 20%, and a weaker one by over a factor of two. Each PAW file was tested on a few small radicals or free ions, against all-electron X2C in PySCF in the same functional, with the coupling's operator by our own code. Each isotope below has VASP's error in a for the worst test with s-like spin, and for the worst with pure p or d spin, whose a comes from polarisation alone, where there was such a test. Those errors are percentages of the all-electron HSE06 value, and a positive one lies on the side away from zero. With p or d spin, much of r²SCAN's and PBEsol's difference from HSE06 in a is this error in the core's treatment, so b and the atoms' spins compare the functionals more fairly. The field gradients weren't tested in that way. Quadrupole couplings of B, Zn, Ga, Ge and In may be somewhat off. Searching 61 defects again, with three times the random moves, found a lower state at 7 of their 183 stable charges (4%).", "definitions": "Couplings are for H = S·A·I, with the state's whole spin S, and include the sign of the isotope's magnetic moment. The isotropic part a is the contact term. The axial part b is half of the dipolar principal value of largest size, so an axial tensor has a + 2b along its axis and a − b across it. At g = 2, 28.0 MHz splits a line by 1 mT. Vzz is the electric field gradient's principal value of largest size, and η is |Vxx − Vyy|/|Vzz|. In the methods other than HSE06, b and Vzz are from the principal values whose axes lie nearest to HSE06's. An atom's spin is the net spin, in electrons, of all the space that is nearer to it than to any other atom, so a vacancy's is shared among its neighbours. The parts by angular momentum are those within its PAW sphere, which misses much of a diffuse orbital and can take in some of a neighbour's. Places are in Å from the defect's middle. They and the axes are in the Cartesian frame of the primitive cell below. A small v is a vacancy.", "notes": ["In the search this charge was never the lowest, at any Fermi level in the gap, so it would be seen only out of equilibrium, as after light or irradiation."], "structure_in_HSE06": {"in_words": "One Sc lies on a 7-fold site of Hf, with 7 O at 2.06 to 2.33 Å. One Sc lies on a 7-fold site of Hf, with 7 O at 2.06 to 2.26 Å. Those two atoms are 4.13 Å apart.", "atoms_as_element_x_y_z_spin": ["Sc -1.53 -1.37 0.25 -0.01", "Sc 1.53 1.37 -0.25 -0.01", "O 0.28 -2.33 0.46 0.03", "O 0.23 2.78 0.49 0.04", "O 3.04 2.47 -1.25 0.00", "O -0.24 0.20 -0.53 0.86", "O -2.16 -2.78 -1.24 0.00", "O -0.72 -0.59 2.08 0.02", "O -2.59 -2.86 1.41 0.00", "O 0.67 1.99 -2.15 0.00", "O 2.12 -0.15 1.19 0.00", "O -3.08 -0.15 1.20 0.00", "O 2.60 2.40 1.41 0.00", "O 2.54 -0.25 -1.45 0.01", "O -2.59 -0.20 -1.46 0.00"]}, "spin_on_all_atoms_by_element": {"HSE06": {"Hf": -0.01, "O": 1.03, "Sc": -0.02}, "DD-PBE0": {"Hf": -0.01, "O": 1.03, "Sc": -0.02}, "r²SCAN": {"Hf": -0.02, "O": 1.04, "Sc": -0.02}, "PBEsol": {"Hf": -0.03, "O": 1.05, "Sc": -0.02}}, "isotopes": {"⁴⁵Sc": {"I": "7/2", "γ/2π_MHz/T": 10.359, "Q_barn": -0.22, "natural_abundance_percent": 100.0, "tests_on_radicals": {"with pure d spin": {"all_electron_a_in_HSE06_MHz": -230, "VASP's_error_percent": {"HSE06": 3, "r²SCAN": -24, "PBEsol": 4}}, "with s-like spin": {"all_electron_a_in_HSE06_MHz": 1569, "VASP's_error_percent": {"HSE06": -4, "r²SCAN": 1, "PBEsol": -4}}, "VASP's_error_in_b_in_HSE06_percent": 13}}, "¹⁷O": {"I": "5/2", "γ/2π_MHz/T": -5.774, "Q_barn": -0.0256, "natural_abundance_percent": 0.038, "tests_on_radicals": {"with s-like spin": {"all_electron_a_in_HSE06_MHz": -275, "VASP's_error_percent": {"HSE06": 3, "r²SCAN": 15, "PBEsol": 6}}, "with pure p spin": {"all_electron_a_in_HSE06_MHz": -58.8, "VASP's_error_percent": {"HSE06": 5, "r²SCAN": 69, "PBEsol": 19}}, "VASP's_error_in_b_in_HSE06_percent": 2}}, "¹⁷⁷Hf": {"I": "7/2", "γ/2π_MHz/T": 1.728, "Q_barn": 3.37, "natural_abundance_percent": 18.6, "tests_on_radicals": {"with pure d spin": "none", "with s-like spin": {"all_electron_a_in_HSE06_MHz": 511, "VASP's_error_percent": {"HSE06": 10, "r²SCAN": 10, "PBEsol": 12}}, "VASP's_error_in_b_in_HSE06_percent": -7}}}, "about_the_shells": "No symmetry was imposed on the runs. The approximate point group has those of the crystal's operations that keep the nearby atoms within 0.07 Å (0.2 Å in a flexible network, if its bonds match), and the main spins and their couplings within 15%, in HSE06 or on a mesh if one was run. Spins and tensors are averaged over it, since the supercell and its k-point often have less symmetry than the defect. Where they split like nuclei by more than that, the group found is too low. A shell is the nuclei of one element that lie about as far from the defect's middle and whose principal values match within about 5% of the largest, by symmetry or by chance. Its values are their mean, and its place, neighbours and axis are those of one of them. Only the defect's own atoms, those with the most spin and the most strongly coupled are given, and none that lies nearly as close to the defect's image in the next cell. The values are for one frozen structure, whose spin can be gathered on fewer atoms than ESR finds. A real centre that hops or tunnels between like distortions shows their average, and one on another of the host's sites may differ.", "approximate_point_group": "C1", "shells": [{"nucleus": "⁴⁵Sc", "count": 1, "role": "the defect's own", "place_Å": "1.53 1.37 -0.25", "from_the_nearest_atom_with_the_most_spin_Å": 2.14, "neighbours": "7 O at 2.06 to 2.26 Å", "spin_on_each_atom": {"HSE06": -0.011, "DD-PBE0": -0.011, "r²SCAN": -0.013, "PBEsol": -0.011}, "spin_in_its_sphere_in_HSE06": {"s": -0.001, "p": -0.002, "d": -0.012}, "isotropic_a_MHz": {"HSE06": -14.1, "DD-PBE0": -13.8, "r²SCAN": -16.4, "PBEsol": -9.94}, "core's_part_of_a_in_HSE06_MHz": 1.66, "axial_b_MHz": {"HSE06": 0.4, "DD-PBE0": 0.41, "r²SCAN": 0.38, "PBEsol": 0.28}, "principal_values_in_HSE06_MHz": [-14.8, -14.3, -13.3], "axis_of_b_in_HSE06": "0.75 0.27 0.60", "quadrupole_coupling_eQVzz/h_MHz": {"HSE06": -3.7, "DD-PBE0": -3.77, "r²SCAN": -4.27, "PBEsol": -5.1}, "η_in_HSE06": 0.74}, {"nucleus": "⁴⁵Sc", "count": 1, "role": "the defect's own", "place_Å": "-1.53 -1.37 0.25", "from_the_nearest_atom_with_the_most_spin_Å": 2.17, "neighbours": "7 O at 2.06 to 2.33 Å", "spin_on_each_atom": {"HSE06": -0.009, "DD-PBE0": -0.009, "r²SCAN": -0.011, "PBEsol": -0.009}, "spin_in_its_sphere_in_HSE06": {"s": -0.001, "p": -0.002, "d": -0.009}, "isotropic_a_MHz": {"HSE06": -13.2, "DD-PBE0": -12.8, "r²SCAN": -15.2, "PBEsol": -9.41}, "core's_part_of_a_in_HSE06_MHz": 1.35, "axial_b_MHz": {"HSE06": -0.24, "DD-PBE0": -0.26, "r²SCAN": -0.26, "PBEsol": -0.26}, "principal_values_in_HSE06_MHz": [-13.7, -13.1, -12.8], "axis_of_b_in_HSE06": "0.82 -0.56 -0.11", "quadrupole_coupling_eQVzz/h_MHz": {"HSE06": -11.3, "DD-PBE0": -11.2, "r²SCAN": -10.5, "PBEsol": -9.28}, "η_in_HSE06": 0.13}, {"nucleus": "¹⁷O", "count": 1, "role": "the one with the most spin in HSE06", "place_Å": "-0.24 0.20 -0.53", "neighbours": "2 Sc at 2.14 to 2.17 Å and 1 Hf at 2.21 Å", "spin_on_each_atom": {"HSE06": 0.863, "DD-PBE0": 0.847, "r²SCAN": 0.759, "PBEsol": 0.568}, "spin_in_its_sphere_in_HSE06": {"s": 0.012, "p": 0.68}, "isotropic_a_MHz": {"HSE06": -43.1, "DD-PBE0": -40.8, "r²SCAN": -86.3, "PBEsol": -19.7}, "core's_part_of_a_in_HSE06_MHz": 107, "axial_b_MHz": {"HSE06": -126, "DD-PBE0": -124, "r²SCAN": -112, "PBEsol": -81.8}, "principal_values_in_HSE06_MHz": [-295, 82.9, 82.4], "axis_of_b_in_HSE06": "-0.51 0.69 0.52", "quadrupole_coupling_eQVzz/h_MHz": {"HSE06": -15.2, "DD-PBE0": -15.0, "r²SCAN": -13.3, "PBEsol": -9.22}, "η_in_HSE06": 0.04}, {"nucleus": "¹⁷O", "count": 1, "place_Å": "0.13 -0.62 -3.08", "from_the_nearest_atom_with_the_most_spin_Å": 2.71, "neighbours": "3 Hf at 2.04 to 2.18 Å", "spin_on_each_atom": {"HSE06": 0.047, "DD-PBE0": 0.05, "r²SCAN": 0.063, "PBEsol": 0.074}, "spin_in_its_sphere_in_HSE06": {"s": 0.002, "p": 0.043}, "isotropic_a_MHz": {"HSE06": -10.8, "DD-PBE0": -10.4, "r²SCAN": -13.6, "PBEsol": -7.26}, "core's_part_of_a_in_HSE06_MHz": 6.97, "axial_b_MHz": {"HSE06": -8.42, "DD-PBE0": -8.85, "r²SCAN": -10.7, "PBEsol": -11.7}, "principal_values_in_HSE06_MHz": [-27.6, -2.56, -2.15], "axis_of_b_in_HSE06": "-0.18 -0.06 0.98", "quadrupole_coupling_eQVzz/h_MHz": {"HSE06": 1.41, "DD-PBE0": 1.39, "r²SCAN": 1.33, "PBEsol": 1.2}, "η_in_HSE06": 0.94}, {"nucleus": "¹⁷O", "count": 1, "place_Å": "0.23 2.78 0.49", "from_the_nearest_atom_with_the_most_spin_Å": 2.81, "neighbours": "2 Hf at 2.03 to 2.11 Å and 1 Sc at 2.06 Å", "spin_on_each_atom": {"HSE06": 0.037, "DD-PBE0": 0.04, "r²SCAN": 0.057, "PBEsol": 0.076}, "spin_in_its_sphere_in_HSE06": {"s": 0.001, "p": 0.033}, "isotropic_a_MHz": {"HSE06": -7.0, "DD-PBE0": -6.84, "r²SCAN": -10.3, "PBEsol": -4.97}, "core's_part_of_a_in_HSE06_MHz": 5.37, "axial_b_MHz": {"HSE06": -6.52, "DD-PBE0": -7.02, "r²SCAN": -9.52, "PBEsol": -11.7}, "principal_values_in_HSE06_MHz": [-20.0, -0.64, -0.33], "axis_of_b_in_HSE06": "0.39 0.92 0.04", "quadrupole_coupling_eQVzz/h_MHz": {"HSE06": -0.83, "DD-PBE0": -0.87, "r²SCAN": -1.08, "PBEsol": -1.26}, "η_in_HSE06": 0.75}, {"nucleus": "¹⁷⁷Hf", "count": 1, "place_Å": "-1.05 0.93 -2.45", "from_the_nearest_atom_with_the_most_spin_Å": 2.21, "neighbours": "7 O at 2.04 to 2.23 Å", "spin_on_each_atom": {"HSE06": -0.012, "DD-PBE0": -0.012, "r²SCAN": -0.012, "PBEsol": -0.01}, "spin_in_its_sphere_in_HSE06": {"p": -0.001, "d": -0.012}, "isotropic_a_MHz": {"HSE06": -16.3, "DD-PBE0": -16.0, "r²SCAN": -16.2, "PBEsol": -13.1}, "axial_b_MHz": {"HSE06": -0.71, "DD-PBE0": -0.69, "r²SCAN": -0.65, "PBEsol": -0.41}, "principal_values_in_HSE06_MHz": [-17.7, -16.0, -15.2], "axis_of_b_in_HSE06": "0.38 -0.46 0.80"}, {"nucleus": "¹⁷O", "count": 1, "place_Å": "0.28 -2.33 0.46", "from_the_nearest_atom_with_the_most_spin_Å": 2.77, "neighbours": "2 Hf at 2.02 to 2.11 Å and 1 Sc at 2.06 Å", "spin_on_each_atom": {"HSE06": 0.027, "DD-PBE0": 0.03, "r²SCAN": 0.044, "PBEsol": 0.06}, "spin_in_its_sphere_in_HSE06": {"s": 0.001, "p": 0.025}, "isotropic_a_MHz": {"HSE06": -5.64, "DD-PBE0": -5.61, "r²SCAN": -8.53, "PBEsol": -5.16}, "core's_part_of_a_in_HSE06_MHz": 4.0, "axial_b_MHz": {"HSE06": -4.96, "DD-PBE0": -5.37, "r²SCAN": -7.46, "PBEsol": -9.33}, "principal_values_in_HSE06_MHz": [-15.6, -0.77, -0.59], "axis_of_b_in_HSE06": "0.10 0.82 -0.56", "quadrupole_coupling_eQVzz/h_MHz": {"HSE06": 0.64, "DD-PBE0": 0.66, "r²SCAN": 0.8, "PBEsol": 0.91}, "η_in_HSE06": 0.2}, {"nucleus": "¹⁷O", "count": 1, "place_Å": "-0.72 -0.59 2.08", "from_the_nearest_atom_with_the_most_spin_Å": 2.77, "neighbours": "2 Hf at 2.01 to 2.03 Å and 1 Sc at 2.15 Å", "spin_on_each_atom": {"HSE06": 0.019, "DD-PBE0": 0.021, "r²SCAN": 0.033, "PBEsol": 0.049}, "spin_in_its_sphere_in_HSE06": {"p": 0.018}, "isotropic_a_MHz": {"HSE06": -2.63, "DD-PBE0": -2.58, "r²SCAN": -4.74, "PBEsol": -2.36}, "core's_part_of_a_in_HSE06_MHz": 2.92, "axial_b_MHz": {"HSE06": -3.7, "DD-PBE0": -4.0, "r²SCAN": -5.82, "PBEsol": -7.75}, "principal_values_in_HSE06_MHz": [-10.0, 1.19, 0.94], "axis_of_b_in_HSE06": "-0.25 -0.58 0.77", "quadrupole_coupling_eQVzz/h_MHz": {"HSE06": 0.71, "DD-PBE0": 0.72, "r²SCAN": 0.86, "PBEsol": 0.93}, "η_in_HSE06": 0.66}], "agreement_between_methods": {"about": "Each is against HSE06. The overlap is 1 − Σ|s − s′|/Σ(|s| + |s′|) over all atoms, and is 1 where their spins are the same. The counts and the mean are over the shells above that have a principal value of 5 MHz or more in HSE06, and the mean is of the changes' sizes, in the principal value whose axis lies nearest to that of HSE06's largest. DD-PBE0 has nearly HSE06's share of exact exchange in this host, so their agreement is little test.", "DD-PBE0": {"overlap_of_the_atoms'_spins": 0.99, "shells_with_the_same_sign_of_a": "8 of 8", "same_strongest_shell": true, "mean_change_in_the_largest_principal_value_percent": 3}, "r²SCAN": {"overlap_of_the_atoms'_spins": 0.89, "shells_with_the_same_sign_of_a": "8 of 8", "same_strongest_shell": true, "mean_change_in_the_largest_principal_value_percent": 28}, "PBEsol": {"overlap_of_the_atoms'_spins": 0.71, "shells_with_the_same_sign_of_a": "8 of 8", "same_strongest_shell": true, "mean_change_in_the_largest_principal_value_percent": 38}}, "host_crystal": {"space_group": "P2_1/c", "primitive_cell_Å": ["5.1136 0.0000 -0.0068", "0.0000 5.1816 0.0000", "-0.8647 0.0000 5.2237"], "supercell_matrix": [[-1, 2, -1], [1, 2, 1], [2, -1, -1]], "nearest_image_Å": 12.4}, "run_times": ["a rough start in PBEsol or PBEsol+U, an HSE06 relaxation, and the couplings in HSE06 and then in the three other methods, in VASP (144 atoms): 7,349 s on 16 vCPUs (Intel Xeon)."]}